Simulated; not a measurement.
{"formula": "Ca3Zn3Te2O12", "space_group": "Ia-3d", "property": "point defect", "of": {"defect": "Zn on Ca's site"}, "method": {"name": "HSE06 supercell at one k-point, with the atoms held where r²SCAN left them after a search in PBEsol, and corrected for its size", "program": "VASP 6.6.1, with our DFT code for the band gap and the permittivities, and pydefect 0.10.1 for the correction", "known_error": "This sort of defect wasn't checked systematically, but donors' levels deeper than 0.1 eV were 0.3 eV from measured ones on average, and anion vacancies' 0.5 eV; it binds localised holes less deeply than our study in r²SCAN, by up to 2 eV in the widest gaps."}, "notes": ["VASP then ran HSE06 on three of the defect's structures and on the perfect cell, with the atoms held. Those are the states that were stable in r²SCAN or might become so, and the hybrid hasn't tested any other charge. The valence-band top is the perfect cell's highest level, moved by r²SCAN's step from its k-point to the true top, and the gap of 4.2 eV is HSE06's by our DFT code. These values leave out spin–orbit coupling, which hardly changes the ground state's gap.", "An electron that might trap itself beside it wasn't sought.", "The remaining notes are on the crystal's structure and ground state.", "The gap in r²SCAN is typically 20 to 30% too narrow, by our tests."], "caution": "Some of these results are doubtful; see the notes after them.", "structure": {"cell": {"a": 12.575}, "sites": [["Ca", "24c", 0.125, 0, 0.25], ["Zn", "24d", 0.375, 0, 0.25], ["Te", "16a", 0, 0, 0], ["O", "96h", 0.0268, 0.0499, 0.6429]], "relaxed_in": "r²SCAN", "starting_structure": "a measured one from the Crystallography Open Database"}, "values": {"stable_charges": null, "transition_levels": null}, "ground_state": {"method": "r²SCAN", "program": "our DFT code", "energy_above_hull_meV_per_atom": 0, "magnetic_order": "none"}, "notes_on_the_results": {"notes": ["Charges from +4 to −2 were calculated, in a supercell of 80 atoms whose images lie 10.9 Å apart. There, at one mean-value k-point, away from Γ, VASP relaxed 24 defect structures with PBEsol, and then, with r²SCAN, the best at each charge that the defect held. A relaxation stops, often at its first step in the second functional, once it is predicted to gain under 4 meV more in the first or 8 meV in the second, and that gain is counted. One that runs out of steps may have up to 50 meV left. The size correction (after Kumagai and Oba) uses a static permittivity of 10.1.", "Its levels in HSE06 aren't settled, since the study in r²SCAN, with self-interaction taken out, traps a hole on it, and the hybrid binds it less than that study does, and by under 0.6 eV if at all, on a structure from that study.", "Counting from the valence-band top, the study from r²SCAN's energies, in the same gap, has (+1/0) at 0.83 eV. That study's energy at a charge of +1 isn't plain r²SCAN's, whose self-interaction tends to spread a carrier. The trapped hole's energy is taken from its orbital, as calculated in the same structure without that carrier.", "These further numbers aren't settled. By HSE06's own states, at +2, +1 and 0, (+2/+1) lies 0.08 eV above the valence-band top, and (+1/0) lies 0.37 eV above the valence-band top."]}, "run_times": {"this_property": ["Our DFT code, r²SCAN single point (80 atoms, 3×3×3 k-mesh): 11 s on 16 vCPUs (AMD EPYC).", "Our DFT code, HSE06 single point (80 atoms, 2×2×2 k-mesh): 2.8 min on 32 vCPUs (AMD EPYC).", "Our DFT code, r²SCAN single point with band energies (80 atoms, 3×3×3 k-mesh, bands at 4 k-points): 17 s on 16 vCPUs (AMD EPYC).", "Our DFT code, r²SCAN DFPT Γ-point phonons, permittivity and Born charges with their ground state (80 atoms, 3×3×3 k-mesh, further k-points of its own for the field's response): 24 min on 16 vCPUs (Intel Xeon).", "pydefect, finite-size charge corrections, 36 runs: 1 to 4 s each on 4 vCPUs, summing to 78 s.", "Its runs, timed or not, include those on the perfect crystal, and the semilocal search for the defect's structures."]}}